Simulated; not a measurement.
{"formula": "WCo", "space_group": "R-3m", "property": "plasma frequency and Fermi velocity", "method": {"name": "r²SCAN", "program": "The DFT code and BoltzTraP2 26.3.1", "known_error": "In our tests on 28 metals, its plasma frequencies missed the measured ones by 13% in the median and were mostly too high, most of all in the magnets Fe and FeSn, at 1.7 and 2.6 times the measured."}, "notes": ["BoltzTraP2 interpolated the bands from 3988 irreducible k-points. The sums over the Fermi surface are at 300 K, without spin–orbit coupling, averaged over magnetic domains. The plasma frequency is Drude's, unscreened. All electrons are taken to have one mean free path λ, which isn't calculated. Correlations that make electrons heavier are left out.", "These are the figures of the magnetic order that is given, and can change much with that order.", "The remaining notes are on the crystal's structure and ground state.", "r²SCAN puts the magnetic metals Cr, Fe and Co too low in energy beside many of their compounds, so one that has been made can seem unstable, most of all where that element is among its competing phases.", "r²SCAN can give a metal moments that are too large, or that the real one lacks, and can choose the wrong order."], "caution": "The crystal's structure or ground state is in some doubt; see the notes after the results.", "structure": {"cell": {"a": 4.764, "c": 51.144}, "sites": [["W", "3a", 0, 0, 0], ["W", "6c", 0, 0, 0.0836], ["W", "6c", 0, 0, 0.1737], ["W", "6c", 0, 0, 0.2252], ["W", "6c", 0, 0, 0.2745], ["W", "6c", 0, 0, 0.3267], ["W", "6c", 0, 0, 0.4182], ["Co", "3b", 0, 0, 0.5], ["Co", "18h", 0.1635, 0.8365, 0.6271], ["Co", "18h", 0.1654, 0.8346, 0.1287]], "relaxed_in": "r²SCAN", "starting_structure": "a guess, made by putting other elements into another crystal's structure, and relaxing or resizing it with learned potentials"}, "values": {"plasma_frequency_eV": 1.84, "rms_fermi_velocity_1e5_m_per_s": 1.5, "resistivity_times_mean_free_path_1e-16_ohm_m2": 24.4, "lowest_plasma_frequency_eV": 1.67, "highest_plasma_frequency_eV": 1.92, "resistivity_times_mean_free_path_along_best_axis_1e-16_ohm_m2": 21.7, "resistivity_times_mean_free_path_along_worst_axis_1e-16_ohm_m2": 32.5, "spin_polarisation_of_current_percent": 1}, "ground_state": {"method": "r²SCAN", "program": "dft", "energy_above_hull_meV_per_atom": 94, "magnetic_order": "ferrimagnetic"}, "notes_on_the_results": {"notes": ["The plasma frequency is 1.92 eV in the ab plane and 1.67 along c, with a root mean square of 1.84.", "The resistivity times λ is 21.7 × 10⁻¹⁶ Ω m² in the ab plane and 32.5 along c, with a harmonic mean of 24.4.", "The mean plasma frequency is 1.30 eV for the majority spin and 1.29 eV for the minority spin, which add in squares. In these sums the two spins have 0.35 and 0.39 states per eV and atom, with root-mean-square velocities of 1.56 and 1.45 × 10⁵ m/s. With one relaxation time, the current's spin polarisation is 1%, in favour of the majority spin.", "The remaining notes are on the crystal's structure and ground state.", "In its magnetic order, a distortion strains the crystal by up to 0.8% and shifts atoms by up to 0.04 Å, which is averaged out in the structure that is given."]}, "run_times": {"this_property": ["r²SCAN single point with band energies, 36 runs (26 atoms, 288 k-points, spin-polarised): from 3.7 min (bands at 172 k-points) to 10 min (bands at 235 k-points) on 16 vCPUs (Intel Xeon), summing to 3.7 h.", "BoltzTraP2, band interpolation and Boltzmann transport, 4 runs (26 atoms): from 6 s (29 bands, 69 irreducible k-points) to 13 s (30 bands, 1,352 irreducible k-points) on 4 vCPUs, summing to 36 s.", "BoltzTraP2, band interpolation and Boltzmann transport (26 atoms, 30 bands, 3,988 irreducible k-points): 51 s on 32 vCPUs (AMD EPYC).", "Together these used 59 vCPU-hours."]}}